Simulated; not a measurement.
{"material": "amorphous Si₀.₈Ta₀.₂O₁.₈N₀.₂ on GaN", "family": "amorphous insulators on GaN and silicon carbide", "design": {"channel": "GaN", "host": "Si", "guest": "Ta", "share": 0.2, "nitrogen": 0.1}, "what": "one periodic stack of amorphous Si₀.₈Ta₀.₂O₁.₈N₀.₂ and GaN(0001), with two interfaces", "formula": "Ga120Ta8H18N130O78Si32", "method": "Quenched from the melt with the learned potential PET-MAD, and partly relaxed in r²SCAN with the channel's inner planes held. The barriers use this stack's line-up, HSE06 edges for the channel, and dielectric-dependent PBE0 edges for the vibrating glass. The channel is two mirrored halves, whose backs are capped with hydrogen and face each other across a gap.", "check_against_measurements": {"summary": "Barriers for holes were compared with 18 photoemission values from three groups, mostly of simple oxides on GaN. A change of insulator within one group's values was 0.63 eV off, against 1.03 eV for predicting no change, but among the metal oxides alone it was hardly better than predicting no change. Barriers for electrons failed the same check (1.6 eV off, no better than no change), and oxynitrides, the interface's own dipole and the other properties are unchecked.", "properties": {"barrier for holes": {"bar": "missed, with an error in a change of 0.63 eV, where 0.5 was allowed and predicting no change gives 1.03", "least_change_taken_as_resolved": "0.65 eV"}}, "failed": {"barrier for electrons": "an error in a change of 1.63 eV, against a bar of 0.50 and 1.60 for predicting no change"}}, "known_limit": "Against 12 measured cases on GaN and SiC, ten of this method's conduction edges were within about 0.8 eV, as often high as low. MgO's was about 3 eV too low, and that of an oxide of Al and Ti 1.5 eV too high. So a change in the barrier for electrons between insulators was no better than predicting none.", "caveats": ["By our own rule, a cell is partly crystallised if its cations' strongest Bragg peak is over half a perfect crystal's. Glassy ones have 0.15 to 0.4 of it, and some lie between.", "The hybrid's gaps of these glasses can miss those of real films by about 2 eV either way. Silica's is 9.9 eV against a measured 8.9 (Afanas'ev and Stesmans, 2000), and MgO's barriers on GaN are 2.3 eV for holes and 0.1 for electrons, against a measured 1.2 and 2.8 (Supardan and colleagues, 2019)."], "against_photoemission": "This very pair wasn't compared. In the check's SiO₂ on GaN, the barrier for holes is within 0.1 eV of the median of 2 series of measurements (whose values span 1.2 eV). Nitrogen moves the valence edge, and this design may miss by another amount.", "quench_ps": 13.8, "partly_crystallised": false, "strongest_bragg_peak_of_the_cations": 0.247, "barriers_ev": {"electrons": 2.621, "holes": 1.638}, "r2scan_gap_at_one_k_point_ev": 2.089, "largest_force_left_ev_angstrom": 0.061, "structure_from_learned_potential": {"lattice_angstrom": [[9.567, 5.524, 0.0], [-9.567, 5.524, 0.0], [0.0, 0.0, 47.906]], "sites_fractional": [["Ga", 0.9988, 0.4991, 0.5844], ["Ga", 0.1643, 0.8313, 0.5835], ["Ga", 0.9989, 0.9975, 0.5846], ["Ga", 0.1761, 0.3377, 0.5848], ["Ga", 0.3269, 0.6636, 0.586], ["Ga", 0.3375, 0.1732, 0.5869], ["Ga", 0.5064, 0.5089, 0.5894], ["Ga", 0.6656, 0.8431, 0.5867], ["Ga", 0.4992, 0.999, 0.5844], ["Ga", 0.6658, 0.3325, 0.5844], ["Ga", 0.8367, 0.6685, 0.584], ["Ga", 0.8406, 0.1714, 0.5855], ["N", 0.1634, 0.6637, 0.5706], ["N", 0.332, 0.0032, 0.5724], ["N", 0.1675, 0.1652, 0.5726], ["N", 0.3427, 0.5067, 0.5722], ["N", 0.494, 0.8309, 0.5722], ["N", 0.5032, 0.3409, 0.5725], ["N", 0.6695, 0.6751, 0.5742], ["N", 0.8342, 0.0032, 0.5721], ["N", 0.6695, 0.166, 0.5725], ["N", 0.8336, 0.499, 0.5714], ["N", 0.9994, 0.8322, 0.5706], ["N", 0.0079, 0.3381, 0.5719], ["Ga", 0.1665, 0.6659, 0.5308], ["Ga", 0.3329, 0.0009, 0.5316], ["Ga", 0.167, 0.1663, 0.5317], ["Ga", 0.3355, 0.5015, 0.5319], ["Ga", 0.4987, 0.8323, 0.5316], ["Ga", 0.5001, 0.335, 0.5319], ["Ga", 0.6657, 0.6673, 0.5324], ["Ga", 0.8332, 0.0002, 0.5316], ["Ga", 0.6674, 0.1665, 0.5315], ["Ga", 0.8338, 0.4999, 0.5309], ["Ga", 0.9999, 0.833, 0.5307], ["Ga", 0.0015, 0.3342, 0.5313], ["N", 0.0, 0.5, 0.5181], ["N", 0.1667, 0.8333, 0.5181], ["N", 0.0, 0.0, 0.5181], ["N", 0.1667, 0.3333, 0.5181], ["N", 0.3333, 0.6667, 0.5181], ["N", 0.3333, 0.1667, 0.5181], ["N", 0.5, 0.5, 0.5181], ["N", 0.6667, 0.8333, 0.5181], ["N", 0.5, 0.0, 0.5181], ["N", 0.6667, 0.3333, 0.5181], ["N", 0.8333, 0.6667, 0.5181], ["N", 0.8333, 0.1667, 0.5181], ["Ga", 0.0, 0.5, 0.4773], ["Ga", 0.1667, 0.8333, 0.4773], ["Ga", 0.0, 0.0, 0.4773], ["Ga", 0.1667, 0.3333, 0.4773], ["Ga", 0.3333, 0.6667, 0.4773], ["Ga", 0.3333, 0.1667, 0.4773], ["Ga", 0.5, 0.5, 0.4773], ["Ga", 0.6667, 0.8333, 0.4773], ["Ga", 0.5, 0.0, 0.4773], ["Ga", 0.6667, 0.3333, 0.4773], ["Ga", 0.8333, 0.6667, 0.4773], ["Ga", 0.8333, 0.1667, 0.4773], ["N", 0.1667, 0.6667, 0.4639], ["N", 0.3333, 1.0, 0.4639], ["N", 0.1667, 0.1667, 0.4639], ["N", 0.3333, 0.5, 0.4639], ["N", 0.5, 0.8333, 0.4639], ["N", 0.5, 0.3333, 0.4639], ["N", 0.6667, 0.6667, 0.4639], ["N", 0.8333, 1.0, 0.4639], ["N", 0.6667, 0.1667, 0.4639], ["N", 0.8333, 0.5, 0.4639], ["N", 0.0, 0.8333, 0.4639], ["N", 1.0, 0.3333, 0.4639], ["Ga", 0.1667, 0.6667, 0.423], ["Ga", 0.3333, 1.0, 0.423], ["Ga", 0.1667, 0.1667, 0.423], ["Ga", 0.3333, 0.5, 0.423], ["Ga", 0.5, 0.8333, 0.423], ["Ga", 0.5, 0.3333, 0.423], ["Ga", 0.6667, 0.6667, 0.423], ["Ga", 0.8333, 1.0, 0.423], ["Ga", 0.6667, 0.1667, 0.423], ["Ga", 0.8333, 0.5, 0.423], ["Ga", 0.0, 0.8333, 0.423], ["Ga", 1.0, 0.3333, 0.423], ["N", 0.0, 0.5, 0.4097], ["N", 0.1667, 0.8333, 0.4097], ["N", 0.0, 0.0, 0.4097], ["N", 0.1667, 0.3333, 0.4097], ["N", 0.3333, 0.6667, 0.4097], ["N", 0.3333, 0.1667, 0.4097], ["N", 0.5, 0.5, 0.4097], ["N", 0.6667, 0.8333, 0.4097], ["N", 0.5, 0.0, 0.4097], ["N", 0.6667, 0.3333, 0.4097], ["N", 0.8333, 0.6667, 0.4097], ["N", 0.8333, 0.1667, 0.4097], ["Ga", 0.0, 0.5, 0.3688], ["Ga", 0.1667, 0.8333, 0.3688], ["Ga", 0.0, 0.0, 0.3688], ["Ga", 0.1667, 0.3333, 0.3688], ["Ga", 0.3333, 0.6667, 0.3688], ["Ga", 0.3333, 0.1667, 0.3688], ["Ga", 0.5, 0.5, 0.3688], ["Ga", 0.6667, 0.8333, 0.3688], ["Ga", 0.5, 0.0, 0.3688], ["Ga", 0.6667, 0.3333, 0.3688], ["Ga", 0.8333, 0.6667, 0.3688], ["Ga", 0.8333, 0.1667, 0.3688], ["N", 0.1667, 0.6667, 0.3555], ["N", 0.3333, 1.0, 0.3555], ["N", 0.1667, 0.1667, 0.3555], ["N", 0.3333, 0.5, 0.3555], ["N", 0.5, 0.8333, 0.3555], ["N", 0.5, 0.3333, 0.3555], ["N", 0.6667, 0.6667, 0.3555], ["N", 0.8333, 1.0, 0.3555], ["N", 0.6667, 0.1667, 0.3555], ["N", 0.8333, 0.5, 0.3555], ["N", 0.0, 0.8333, 0.3555], ["N", 1.0, 0.3333, 0.3555], ["H", 0.3333, 1.0, 0.3342], ["H", 0.1667, 0.1667, 0.3342], ["H", 0.3333, 0.5, 0.3342], ["H", 0.5, 0.8333, 0.3342], ["H", 0.6667, 0.6667, 0.3342], ["H", 0.6667, 0.1667, 0.3342], ["H", 0.8333, 0.5, 0.3342], ["H", 0.0, 0.8333, 0.3342], ["H", 1.0, 0.3333, 0.3342], ["Ga", 0.0054, 0.5064, 0.0019], ["Ga", 0.1629, 0.8246, 0.0042], ["Ga", 0.9819, 0.984, 0.9973], ["Ga", 0.191, 0.3342, 0.9976], ["Ga", 0.333, 0.6637, 0.003], ["Ga", 0.3414, 0.1818, 0.0001], ["Ga", 0.4877, 0.4867, 0.0012], ["Ga", 0.6581, 0.83, 0.9974], ["Ga", 0.4963, 0.9939, 0.9964], ["Ga", 0.6479, 0.3176, 0.9999], ["Ga", 0.8311, 0.6596, 0.0037], ["Ga", 0.84, 0.1657, 0.998], ["N", 0.171, 0.6673, 0.0166], ["N", 0.3305, 0.0005, 0.0107], ["N", 0.1544, 0.1515, 0.0112], ["N", 0.3328, 0.5014, 0.016], ["N", 0.4981, 0.8329, 0.0139], ["N", 0.5027, 0.3338, 0.018], ["N", 0.6619, 0.6599, 0.0114], ["N", 0.826, 0.9941, 0.0131], ["N", 0.6672, 0.1606, 0.0108], ["N", 0.8236, 0.4872, 0.0124], ["N", 0.9972, 0.8269, 0.0136], ["N", 0.0108, 0.3369, 0.0105], ["Ga", 0.1679, 0.6665, 0.0562], ["Ga", 0.3351, 0.0017, 0.0533], ["Ga", 0.1644, 0.1645, 0.053], ["Ga", 0.3327, 0.4995, 0.0554], ["Ga", 0.5007, 0.8342, 0.054], ["Ga", 0.5008, 0.3338, 0.0564], ["Ga", 0.6645, 0.666, 0.0537], ["Ga", 0.8321, 0.9991, 0.0534], ["Ga", 0.6668, 0.1652, 0.0528], ["Ga", 0.8309, 0.4969, 0.0543], ["Ga", 0.0, 0.8342, 0.0549], ["Ga", 0.0022, 0.3331, 0.0528], ["N", 0.0, 0.5, 0.0676], ["N", 0.1667, 0.8333, 0.0676], ["N", 0.0, 0.0, 0.0676], ["N", 0.1667, 0.3333, 0.0676], ["N", 0.3333, 0.6667, 0.0676], ["N", 0.3333, 0.1667, 0.0676], ["N", 0.5, 0.5, 0.0676], ["N", 0.6667, 0.8333, 0.0676], ["N", 0.5, 0.0, 0.0676], ["N", 0.6667, 0.3333, 0.0676], ["N", 0.8333, 0.6667, 0.0676], ["N", 0.8333, 0.1667, 0.0676], ["Ga", 0.0, 0.5, 0.1084], ["Ga", 0.1667, 0.8333, 0.1084], ["Ga", 0.0, 0.0, 0.1084], ["Ga", 0.1667, 0.3333, 0.1084], ["Ga", 0.3333, 0.6667, 0.1084], ["Ga", 0.3333, 0.1667, 0.1084], ["Ga", 0.5, 0.5, 0.1084], ["Ga", 0.6667, 0.8333, 0.1084], ["Ga", 0.5, 0.0, 0.1084], ["Ga", 0.6667, 0.3333, 0.1084], ["Ga", 0.8333, 0.6667, 0.1084], ["Ga", 0.8333, 0.1667, 0.1084], ["N", 0.1667, 0.6667, 0.1218], ["N", 0.3333, 1.0, 0.1218], ["N", 0.1667, 0.1667, 0.1218], ["N", 0.3333, 0.5, 0.1218], ["N", 0.5, 0.8333, 0.1218], ["N", 0.5, 0.3333, 0.1218], ["N", 0.6667, 0.6667, 0.1218], ["N", 0.8333, 1.0, 0.1218], ["N", 0.6667, 0.1667, 0.1218], ["N", 0.8333, 0.5, 0.1218], ["N", 0.0, 0.8333, 0.1218], ["N", 1.0, 0.3333, 0.1218], ["Ga", 0.1667, 0.6667, 0.1626], ["Ga", 0.3333, 1.0, 0.1626], ["Ga", 0.1667, 0.1667, 0.1626], ["Ga", 0.3333, 0.5, 0.1626], ["Ga", 0.5, 0.8333, 0.1626], ["Ga", 0.5, 0.3333, 0.1626], ["Ga", 0.6667, 0.6667, 0.1626], ["Ga", 0.8333, 1.0, 0.1626], ["Ga", 0.6667, 0.1667, 0.1626], ["Ga", 0.8333, 0.5, 0.1626], ["Ga", 0.0, 0.8333, 0.1626], ["Ga", 1.0, 0.3333, 0.1626], ["N", 0.0, 0.5, 0.176], ["N", 0.1667, 0.8333, 0.176], ["N", 0.0, 0.0, 0.176], ["N", 0.1667, 0.3333, 0.176], ["N", 0.3333, 0.6667, 0.176], ["N", 0.3333, 0.1667, 0.176], ["N", 0.5, 0.5, 0.176], ["N", 0.6667, 0.8333, 0.176], ["N", 0.5, 0.0, 0.176], ["N", 0.6667, 0.3333, 0.176], ["N", 0.8333, 0.6667, 0.176], ["N", 0.8333, 0.1667, 0.176], ["Ga", 0.0, 0.5, 0.2169], ["Ga", 0.1667, 0.8333, 0.2169], ["Ga", 0.0, 0.0, 0.2169], ["Ga", 0.1667, 0.3333, 0.2169], ["Ga", 0.3333, 0.6667, 0.2169], ["Ga", 0.3333, 0.1667, 0.2169], ["Ga", 0.5, 0.5, 0.2169], ["Ga", 0.6667, 0.8333, 0.2169], ["Ga", 0.5, 0.0, 0.2169], ["Ga", 0.6667, 0.3333, 0.2169], ["Ga", 0.8333, 0.6667, 0.2169], ["Ga", 0.8333, 0.1667, 0.2169], ["N", 0.1667, 0.6667, 0.2302], ["N", 0.3333, 1.0, 0.2302], ["N", 0.1667, 0.1667, 0.2302], ["N", 0.3333, 0.5, 0.2302], ["N", 0.5, 0.8333, 0.2302], ["N", 0.5, 0.3333, 0.2302], ["N", 0.6667, 0.6667, 0.2302], ["N", 0.8333, 1.0, 0.2302], ["N", 0.6667, 0.1667, 0.2302], ["N", 0.8333, 0.5, 0.2302], ["N", 0.0, 0.8333, 0.2302], ["N", 1.0, 0.3333, 0.2302], ["H", 0.3333, 1.0, 0.2515], ["H", 0.1667, 0.1667, 0.2515], ["H", 0.3333, 0.5, 0.2515], ["H", 0.5, 0.8333, 0.2515], ["H", 0.6667, 0.6667, 0.2515], ["H", 0.6667, 0.1667, 0.2515], ["H", 0.8333, 0.5, 0.2515], ["H", 0.0, 0.8333, 0.2515], ["H", 1.0, 0.3333, 0.2515], ["Si", 0.8302, 0.6864, 0.81], ["O", 0.2201, 0.8567, 0.7594], ["O", 0.0009, 0.8182, 0.6665], ["Si", 0.7203, 0.5174, 0.9232], ["O", 0.415, 0.5912, 0.7322], ["O", 0.7863, 0.4685, 0.7347], ["N", 0.6012, 0.7516, 0.7755], ["O", 0.4787, 0.0157, 0.6223], ["O", 0.754, 0.5953, 0.8374], ["Ta", 0.5089, 0.7648, 0.7117], ["O", 0.3136, 0.7743, 0.9109], ["O", 0.7192, 0.0371, 0.6706], ["Ta", 0.8618, 0.3474, 0.7472], ["Si", 0.6398, 0.0929, 0.7932], ["Ta", 0.4226, 0.6125, 0.7724], ["Si", 0.0661, 0.9297, 0.8745], ["O", 0.0395, 0.6301, 0.9168], ["N", 0.9793, 0.4935, 0.6296], ["O", 0.7421, 0.2311, 0.7743], ["Si", 0.5619, 0.1784, 0.8508], ["Si", 0.1169, 0.2215, 0.6788], ["O", 0.831, 0.0564, 0.8681], ["Ta", 0.4406, 0.1131, 0.6473], ["N", 0.9923, 0.5516, 0.7671], ["O", 0.9073, 0.8895, 0.9637], ["O", 0.5798, 0.5434, 0.8789], ["O", 0.4311, 0.8663, 0.7291], ["O", 0.6428, 0.1429, 0.8751], ["O", 0.2667, 0.6349, 0.6228], ["O", 0.8724, 0.1519, 0.961], ["O", 0.8715, 0.9962, 0.7621], ["O", 0.1295, 0.9969, 0.8446], ["O", 0.0123, 0.0611, 0.6682], ["Si", 0.4381, 0.2988, 0.9499], ["O", 0.118, 0.5428, 0.8159], ["O", 0.1302, 0.7794, 0.62], ["O", 0.1294, 0.6187, 0.8679], ["O", 0.379, 0.5596, 0.8629], ["O", 0.6411, 0.8966, 0.6218], ["Si", 0.3556, 0.3555, 0.6385], ["O", 0.1407, 0.2245, 0.7827], ["N", 0.359, 0.3533, 0.9737], ["O", 0.5553, 0.4138, 0.9293], ["O", 0.489, 0.676, 0.912], ["O", 0.0582, 0.3228, 0.6669], ["O", 0.7792, 0.2272, 0.7143], ["O", 0.5694, 0.1648, 0.6779], ["Si", 0.2713, 0.031, 0.8282], ["O", 0.3086, 0.1815, 0.8124], ["Ta", 0.0781, 0.4452, 0.8508], ["Si", 0.7718, 0.8221, 0.9427], ["O", 0.715, 0.0034, 0.8002], ["Si", 0.72, 0.1769, 0.683], ["N", 0.5167, 0.5132, 0.6319], ["O", 0.7612, 0.6739, 0.9323], ["O", 0.8644, 0.2282, 0.9087], ["O", 0.1622, 0.8558, 0.7091], ["O", 0.5105, 0.7801, 0.672], ["Si", 0.2558, 0.2962, 0.8081], ["O", 0.772, 0.506, 0.8916], ["O", 0.099, 0.2359, 0.9299], ["N", 0.376, 0.2172, 0.6263], ["Ta", 0.4427, 0.7743, 0.9409], ["Si", 0.1473, 0.8352, 0.6762], ["O", 0.6367, 0.7973, 0.8675], ["O", 0.1407, 0.4016, 0.8843], ["Si", 0.9378, 0.9084, 0.6526], ["O", 0.9515, 0.7564, 0.7444], ["O", 0.106, 0.2104, 0.7124], ["Si", 0.1442, 0.6567, 0.635], ["Ta", 0.1323, 0.6898, 0.7945], ["Si", 0.1975, 0.1897, 0.9131], ["Si", 0.8045, 0.1816, 0.8776], ["N", 0.6259, 0.8027, 0.9588], ["O", 0.7675, 0.594, 0.7814], ["O", 0.9901, 0.7196, 0.811], ["O", 0.8893, 0.313, 0.8553], ["O", 0.8027, 0.6101, 0.6218], ["O", 0.0273, 0.6274, 0.9717], ["O", 0.5155, 0.2323, 0.9689], ["Si", 0.8709, 0.5971, 0.7566], ["O", 0.6829, 0.3306, 0.6229], ["O", 0.4653, 0.9349, 0.9597], ["O", 0.0004, 0.2989, 0.7492], ["O", 0.284, 0.301, 0.6699], ["O", 0.8971, 0.8498, 0.8707], ["O", 0.9724, 0.9424, 0.6205], ["Si", 0.9618, 0.2526, 0.9359], ["O", 0.3757, 0.4457, 0.7937], ["O", 0.1569, 0.6967, 0.6682], ["O", 0.8237, 0.3196, 0.6637], ["O", 0.3073, 0.1733, 0.9329], ["Si", 0.9542, 0.33, 0.6443], ["O", 0.4978, 0.0066, 0.7752], ["Si", 0.166, 0.7204, 0.8954], ["O", 0.3173, 0.6396, 0.9645], ["Si", 0.521, 0.6499, 0.881], ["O", 0.0949, 0.0458, 0.898], ["O", 0.2785, 0.9774, 0.6643], ["O", 0.6856, 0.8456, 0.7182], ["Si", 0.7909, 0.9037, 0.8802], ["O", 0.8257, 0.8314, 0.8069], ["O", 0.1244, 0.0254, 0.7443], ["Si", 0.6802, 0.4971, 0.8642], ["Si", 0.9753, 0.5349, 0.9434], ["O", 0.7927, 0.9114, 0.914], ["O", 0.3959, 0.0758, 0.8514], ["O", 0.2304, 0.3545, 0.6211], ["Si", 0.686, 0.6132, 0.6457], ["O", 0.6172, 0.1569, 0.821], ["N", 0.7536, 0.7914, 0.6559], ["O", 0.2523, 0.8939, 0.8119], ["O", 0.8051, 0.464, 0.9431], ["Si", 0.7523, 0.8915, 0.7856], ["Si", 0.8016, 0.464, 0.64], ["Si", 0.6568, 0.8799, 0.6546], ["O", 0.8982, 0.2078, 0.6221], ["Si", 0.1113, 0.8769, 0.7388], ["O", 0.7325, 0.5145, 0.6652], ["Si", 0.3766, 0.8669, 0.7608], ["Si", 0.2681, 0.3926, 0.8685], ["N", 0.3209, 0.7133, 0.7784], ["Ta", 0.0437, 0.1449, 0.7501], ["O", 0.0173, 0.4139, 0.9461], ["O", 0.302, 0.2997, 0.8891], ["O", 0.1371, 0.842, 0.8846], ["O", 0.5974, 0.3384, 0.8532], ["N", 0.1883, 0.3373, 0.8367]]}, "structure_after_r2scan": {"lattice_angstrom": [[9.567, 5.524, 0.0], [-9.567, 5.524, 0.0], [0.0, 0.0, 47.906]], "sites_fractional": [["Ga", 0.9982, 0.5007, 0.5847], ["Ga", 0.1639, 0.8326, 0.5837], ["Ga", 0.998, 0.9983, 0.5848], ["Ga", 0.1747, 0.3384, 0.585], ["Ga", 0.326, 0.6643, 0.5863], ["Ga", 0.3363, 0.1745, 0.587], ["Ga", 0.5057, 0.51, 0.5895], ["Ga", 0.6654, 0.8448, 0.5867], ["Ga", 0.499, 0.0005, 0.5845], ["Ga", 0.6651, 0.3336, 0.5846], ["Ga", 0.8355, 0.6696, 0.5841], ["Ga", 0.8399, 0.1723, 0.5858], ["N", 0.163, 0.665, 0.5707], ["N", 0.3319, 0.0046, 0.5727], ["N", 0.1666, 0.1662, 0.5727], ["N", 0.3416, 0.5075, 0.5724], ["N", 0.4932, 0.8318, 0.5725], ["N", 0.5027, 0.342, 0.5726], ["N", 0.6688, 0.6762, 0.5742], ["N", 0.8341, 0.0048, 0.5722], ["N", 0.6693, 0.1676, 0.5726], ["N", 0.8329, 0.5002, 0.5716], ["N", 0.9988, 0.8331, 0.5708], ["N", 0.0071, 0.3395, 0.5721], ["Ga", 0.1665, 0.666, 0.5309], ["Ga", 0.333, 0.0012, 0.5317], ["Ga", 0.1669, 0.1664, 0.5318], ["Ga", 0.3355, 0.5018, 0.532], ["Ga", 0.4985, 0.8324, 0.5318], ["Ga", 0.5, 0.3351, 0.532], ["Ga", 0.6656, 0.6675, 0.5324], ["Ga", 0.8333, 0.0005, 0.5316], ["Ga", 0.6675, 0.1668, 0.5316], ["Ga", 0.8337, 0.5, 0.5311], ["Ga", 0.9998, 0.8332, 0.5308], ["Ga", 0.0015, 0.3345, 0.5314], ["N", 0.0, 0.5, 0.5181], ["N", 0.1667, 0.8333, 0.5181], ["N", 0.0, 0.0, 0.5181], ["N", 0.1667, 0.3333, 0.5181], ["N", 0.3333, 0.6667, 0.5181], ["N", 0.3333, 0.1667, 0.5181], ["N", 0.5, 0.5, 0.5181], ["N", 0.6667, 0.8333, 0.5181], ["N", 0.5, 0.0, 0.5181], ["N", 0.6667, 0.3333, 0.5181], ["N", 0.8333, 0.6667, 0.5181], ["N", 0.8333, 0.1667, 0.5181], ["Ga", 0.0, 0.5, 0.4773], ["Ga", 0.1667, 0.8333, 0.4773], ["Ga", 0.0, 0.0, 0.4773], ["Ga", 0.1667, 0.3333, 0.4773], ["Ga", 0.3333, 0.6667, 0.4773], ["Ga", 0.3333, 0.1667, 0.4773], ["Ga", 0.5, 0.5, 0.4773], ["Ga", 0.6667, 0.8333, 0.4773], ["Ga", 0.5, 0.0, 0.4773], ["Ga", 0.6667, 0.3333, 0.4773], ["Ga", 0.8333, 0.6667, 0.4773], ["Ga", 0.8333, 0.1667, 0.4773], ["N", 0.1667, 0.6667, 0.4639], ["N", 0.3333, 1.0, 0.4639], ["N", 0.1667, 0.1667, 0.4639], ["N", 0.3333, 0.5, 0.4639], ["N", 0.5, 0.8333, 0.4639], ["N", 0.5, 0.3333, 0.4639], ["N", 0.6667, 0.6667, 0.4639], ["N", 0.8333, 1.0, 0.4639], ["N", 0.6667, 0.1667, 0.4639], ["N", 0.8333, 0.5, 0.4639], ["N", 0.0, 0.8333, 0.4639], ["N", 1.0, 0.3333, 0.4639], ["Ga", 0.1667, 0.6667, 0.423], ["Ga", 0.3333, 1.0, 0.423], ["Ga", 0.1667, 0.1667, 0.423], ["Ga", 0.3333, 0.5, 0.423], ["Ga", 0.5, 0.8333, 0.423], ["Ga", 0.5, 0.3333, 0.423], ["Ga", 0.6667, 0.6667, 0.423], ["Ga", 0.8333, 1.0, 0.423], ["Ga", 0.6667, 0.1667, 0.423], ["Ga", 0.8333, 0.5, 0.423], ["Ga", 0.0, 0.8333, 0.423], ["Ga", 1.0, 0.3333, 0.423], ["N", 0.0, 0.5, 0.4097], ["N", 0.1667, 0.8333, 0.4097], ["N", 0.0, 0.0, 0.4097], ["N", 0.1667, 0.3333, 0.4097], ["N", 0.3333, 0.6667, 0.4097], ["N", 0.3333, 0.1667, 0.4097], ["N", 0.5, 0.5, 0.4097], ["N", 0.6667, 0.8333, 0.4097], ["N", 0.5, 0.0, 0.4097], ["N", 0.6667, 0.3333, 0.4097], ["N", 0.8333, 0.6667, 0.4097], ["N", 0.8333, 0.1667, 0.4097], ["Ga", 0.0, 0.5, 0.3688], ["Ga", 0.1667, 0.8333, 0.3688], ["Ga", 0.0, 0.0, 0.3688], ["Ga", 0.1667, 0.3333, 0.3688], ["Ga", 0.3333, 0.6667, 0.3688], ["Ga", 0.3333, 0.1667, 0.3688], ["Ga", 0.5, 0.5, 0.3688], ["Ga", 0.6667, 0.8333, 0.3688], ["Ga", 0.5, 0.0, 0.3688], ["Ga", 0.6667, 0.3333, 0.3688], ["Ga", 0.8333, 0.6667, 0.3688], ["Ga", 0.8333, 0.1667, 0.3688], ["N", 0.1667, 0.6667, 0.3555], ["N", 0.3333, 1.0, 0.3555], ["N", 0.1667, 0.1667, 0.3555], ["N", 0.3333, 0.5, 0.3555], ["N", 0.5, 0.8333, 0.3555], ["N", 0.5, 0.3333, 0.3555], ["N", 0.6667, 0.6667, 0.3555], ["N", 0.8333, 1.0, 0.3555], ["N", 0.6667, 0.1667, 0.3555], ["N", 0.8333, 0.5, 0.3555], ["N", 0.0, 0.8333, 0.3555], ["N", 1.0, 0.3333, 0.3555], ["H", 0.3333, 1.0, 0.3342], ["H", 0.1667, 0.1667, 0.3342], ["H", 0.3333, 0.5, 0.3342], ["H", 0.5, 0.8333, 0.3342], ["H", 0.6667, 0.6667, 0.3342], ["H", 0.6667, 0.1667, 0.3342], ["H", 0.8333, 0.5, 0.3342], ["H", 0.0, 0.8333, 0.3342], ["H", 1.0, 0.3333, 0.3342], ["Ga", 0.0072, 0.5078, 0.0018], ["Ga", 0.1616, 0.8217, 0.0026], ["Ga", 0.9835, 0.985, 0.9977], ["Ga", 0.1928, 0.3358, 0.9973], ["Ga", 0.3348, 0.6648, 0.0029], ["Ga", 0.3426, 0.182, 0.9999], ["Ga", 0.4896, 0.4876, 0.0014], ["Ga", 0.6597, 0.8312, 0.9976], ["Ga", 0.4969, 0.9946, 0.9967], ["Ga", 0.65, 0.3187, 0.9998], ["Ga", 0.8335, 0.6615, 0.0031], ["Ga", 0.8417, 0.1668, 0.9982], ["N", 0.1727, 0.6673, 0.0165], ["N", 0.3297, 0.9993, 0.0104], ["N", 0.1564, 0.1535, 0.0112], ["N", 0.3344, 0.5022, 0.016], ["N", 0.4991, 0.8337, 0.0141], ["N", 0.5041, 0.3336, 0.0179], ["N", 0.6641, 0.6608, 0.0115], ["N", 0.8278, 0.9956, 0.0132], ["N", 0.6682, 0.1611, 0.0109], ["N", 0.8259, 0.4888, 0.0123], ["N", 0.9989, 0.8279, 0.0137], ["N", 0.0122, 0.3383, 0.0107], ["Ga", 0.1681, 0.6668, 0.056], ["Ga", 0.3343, 0.0009, 0.053], ["Ga", 0.1646, 0.1647, 0.0529], ["Ga", 0.3327, 0.4997, 0.0554], ["Ga", 0.5007, 0.8341, 0.054], ["Ga", 0.5007, 0.3337, 0.0564], ["Ga", 0.6649, 0.666, 0.0536], ["Ga", 0.8322, 0.9993, 0.0535], ["Ga", 0.6669, 0.1653, 0.0528], ["Ga", 0.831, 0.4971, 0.0541], ["Ga", 0.0005, 0.8342, 0.0548], ["Ga", 0.0026, 0.3333, 0.0527], ["N", 0.0, 0.5, 0.0676], ["N", 0.1667, 0.8333, 0.0676], ["N", 0.0, 0.0, 0.0676], ["N", 0.1667, 0.3333, 0.0676], ["N", 0.3333, 0.6667, 0.0676], ["N", 0.3333, 0.1667, 0.0676], ["N", 0.5, 0.5, 0.0676], ["N", 0.6667, 0.8333, 0.0676], ["N", 0.5, 0.0, 0.0676], ["N", 0.6667, 0.3333, 0.0676], ["N", 0.8333, 0.6667, 0.0676], ["N", 0.8333, 0.1667, 0.0676], ["Ga", 0.0, 0.5, 0.1084], ["Ga", 0.1667, 0.8333, 0.1084], ["Ga", 0.0, 0.0, 0.1084], ["Ga", 0.1667, 0.3333, 0.1084], ["Ga", 0.3333, 0.6667, 0.1084], ["Ga", 0.3333, 0.1667, 0.1084], ["Ga", 0.5, 0.5, 0.1084], ["Ga", 0.6667, 0.8333, 0.1084], ["Ga", 0.5, 0.0, 0.1084], ["Ga", 0.6667, 0.3333, 0.1084], ["Ga", 0.8333, 0.6667, 0.1084], ["Ga", 0.8333, 0.1667, 0.1084], ["N", 0.1667, 0.6667, 0.1218], ["N", 0.3333, 1.0, 0.1218], ["N", 0.1667, 0.1667, 0.1218], ["N", 0.3333, 0.5, 0.1218], ["N", 0.5, 0.8333, 0.1218], ["N", 0.5, 0.3333, 0.1218], ["N", 0.6667, 0.6667, 0.1218], ["N", 0.8333, 1.0, 0.1218], ["N", 0.6667, 0.1667, 0.1218], ["N", 0.8333, 0.5, 0.1218], ["N", 0.0, 0.8333, 0.1218], ["N", 1.0, 0.3333, 0.1218], ["Ga", 0.1667, 0.6667, 0.1626], ["Ga", 0.3333, 1.0, 0.1626], ["Ga", 0.1667, 0.1667, 0.1626], ["Ga", 0.3333, 0.5, 0.1626], ["Ga", 0.5, 0.8333, 0.1626], ["Ga", 0.5, 0.3333, 0.1626], ["Ga", 0.6667, 0.6667, 0.1626], ["Ga", 0.8333, 1.0, 0.1626], ["Ga", 0.6667, 0.1667, 0.1626], ["Ga", 0.8333, 0.5, 0.1626], ["Ga", 0.0, 0.8333, 0.1626], ["Ga", 1.0, 0.3333, 0.1626], ["N", 0.0, 0.5, 0.176], ["N", 0.1667, 0.8333, 0.176], ["N", 0.0, 0.0, 0.176], ["N", 0.1667, 0.3333, 0.176], ["N", 0.3333, 0.6667, 0.176], ["N", 0.3333, 0.1667, 0.176], ["N", 0.5, 0.5, 0.176], ["N", 0.6667, 0.8333, 0.176], ["N", 0.5, 0.0, 0.176], ["N", 0.6667, 0.3333, 0.176], ["N", 0.8333, 0.6667, 0.176], ["N", 0.8333, 0.1667, 0.176], ["Ga", 0.0, 0.5, 0.2169], ["Ga", 0.1667, 0.8333, 0.2169], ["Ga", 0.0, 0.0, 0.2169], ["Ga", 0.1667, 0.3333, 0.2169], ["Ga", 0.3333, 0.6667, 0.2169], ["Ga", 0.3333, 0.1667, 0.2169], ["Ga", 0.5, 0.5, 0.2169], ["Ga", 0.6667, 0.8333, 0.2169], ["Ga", 0.5, 0.0, 0.2169], ["Ga", 0.6667, 0.3333, 0.2169], ["Ga", 0.8333, 0.6667, 0.2169], ["Ga", 0.8333, 0.1667, 0.2169], ["N", 0.1667, 0.6667, 0.2302], ["N", 0.3333, 1.0, 0.2302], ["N", 0.1667, 0.1667, 0.2302], ["N", 0.3333, 0.5, 0.2302], ["N", 0.5, 0.8333, 0.2302], ["N", 0.5, 0.3333, 0.2302], ["N", 0.6667, 0.6667, 0.2302], ["N", 0.8333, 1.0, 0.2302], ["N", 0.6667, 0.1667, 0.2302], ["N", 0.8333, 0.5, 0.2302], ["N", 0.0, 0.8333, 0.2302], ["N", 1.0, 0.3333, 0.2302], ["H", 0.3333, 1.0, 0.2515], ["H", 0.1667, 0.1667, 0.2515], ["H", 0.3333, 0.5, 0.2515], ["H", 0.5, 0.8333, 0.2515], ["H", 0.6667, 0.6667, 0.2515], ["H", 0.6667, 0.1667, 0.2515], ["H", 0.8333, 0.5, 0.2515], ["H", 0.0, 0.8333, 0.2515], ["H", 1.0, 0.3333, 0.2515], ["Si", 0.8353, 0.6967, 0.81], ["O", 0.2221, 0.8659, 0.7596], ["O", 0.0018, 0.8245, 0.6669], ["Si", 0.7251, 0.5254, 0.923], ["O", 0.42, 0.6025, 0.7318], ["O", 0.7904, 0.4769, 0.735], ["N", 0.6021, 0.7608, 0.7757], ["O", 0.4816, 0.0214, 0.6224], ["O", 0.7638, 0.6055, 0.8378], ["Ta", 0.51, 0.7754, 0.7113], ["O", 0.3185, 0.7839, 0.9108], ["O", 0.7168, 0.043, 0.6705], ["Ta", 0.8626, 0.3534, 0.7471], ["Si", 0.6416, 0.1014, 0.7934], ["Ta", 0.4251, 0.6201, 0.7719], ["Si", 0.0702, 0.9409, 0.8753], ["O", 0.0472, 0.6338, 0.917], ["N", 0.9778, 0.4973, 0.6299], ["O", 0.7444, 0.2393, 0.7746], ["Si", 0.5656, 0.1884, 0.8511], ["Si", 0.1141, 0.2256, 0.6792], ["O", 0.8383, 0.0703, 0.8691], ["Ta", 0.4436, 0.1196, 0.6472], ["N", 0.9946, 0.5608, 0.7677], ["O", 0.9085, 0.8919, 0.9641], ["O", 0.5948, 0.5595, 0.8799], ["O", 0.4315, 0.8771, 0.7284], ["O", 0.6492, 0.1556, 0.8754], ["O", 0.266, 0.6386, 0.6232], ["O", 0.8761, 0.1568, 0.9612], ["O", 0.8712, 0.0032, 0.7628], ["O", 0.134, 0.0038, 0.8453], ["O", 0.0096, 0.0657, 0.6685], ["Si", 0.4426, 0.3043, 0.9498], ["O", 0.1268, 0.5528, 0.8155], ["O", 0.1298, 0.7829, 0.6203], ["O", 0.1367, 0.6351, 0.8673], ["O", 0.3916, 0.5694, 0.8622], ["O", 0.6446, 0.9019, 0.6216], ["Si", 0.3525, 0.3582, 0.6387], ["O", 0.1395, 0.2289, 0.7836], ["N", 0.3616, 0.3556, 0.9738], ["O", 0.5611, 0.42, 0.9296], ["O", 0.4919, 0.6815, 0.9121], ["O", 0.0554, 0.3272, 0.6675], ["O", 0.7784, 0.2305, 0.7145], ["O", 0.5678, 0.1719, 0.6786], ["Si", 0.2761, 0.0409, 0.8286], ["O", 0.312, 0.1917, 0.8132], ["Ta", 0.0846, 0.4595, 0.8506], ["Si", 0.7742, 0.828, 0.9427], ["O", 0.7158, 0.0115, 0.801], ["Si", 0.718, 0.1822, 0.6832], ["N", 0.515, 0.5155, 0.6321], ["O", 0.7649, 0.6819, 0.9316], ["O", 0.8705, 0.2431, 0.9093], ["O", 0.1651, 0.8674, 0.7091], ["O", 0.5088, 0.7854, 0.6714], ["Si", 0.2582, 0.3051, 0.8083], ["O", 0.7787, 0.5109, 0.8918], ["O", 0.1054, 0.25, 0.9305], ["N", 0.3729, 0.2199, 0.6265], ["Ta", 0.4443, 0.7786, 0.9408], ["Si", 0.149, 0.842, 0.6763], ["O", 0.6418, 0.8111, 0.8682], ["O", 0.1508, 0.4207, 0.8841], ["Si", 0.9368, 0.9129, 0.6529], ["O", 0.954, 0.7643, 0.7443], ["O", 0.1031, 0.2158, 0.7128], ["Si", 0.1434, 0.6605, 0.6354], ["Ta", 0.1373, 0.6992, 0.7943], ["Si", 0.2029, 0.2031, 0.9131], ["Si", 0.8114, 0.196, 0.8781], ["N", 0.6277, 0.8061, 0.9591], ["O", 0.7706, 0.6035, 0.7816], ["O", 0.996, 0.7324, 0.8104], ["O", 0.8958, 0.3269, 0.8559], ["O", 0.8004, 0.6126, 0.622], ["O", 0.0329, 0.6411, 0.9723], ["O", 0.5195, 0.2367, 0.9687], ["Si", 0.8738, 0.6057, 0.7568], ["O", 0.6789, 0.333, 0.6233], ["O", 0.4675, 0.9383, 0.96], ["O", 0.0036, 0.3091, 0.7499], ["O", 0.2809, 0.304, 0.6701], ["O", 0.9011, 0.8606, 0.8716], ["O", 0.9711, 0.9459, 0.6208], ["Si", 0.9657, 0.2623, 0.9366], ["O", 0.3754, 0.4525, 0.7934], ["O", 0.1558, 0.7015, 0.6685], ["O", 0.8219, 0.3252, 0.6639], ["O", 0.3105, 0.1813, 0.9327], ["Si", 0.9525, 0.3341, 0.6446], ["O", 0.5008, 0.0151, 0.7752], ["Si", 0.1706, 0.7308, 0.8955], ["O", 0.3185, 0.6436, 0.9644], ["Si", 0.5293, 0.6606, 0.8811], ["O", 0.0988, 0.0603, 0.898], ["O", 0.2815, 0.9811, 0.6637], ["O", 0.6866, 0.8604, 0.718], ["Si", 0.7962, 0.9164, 0.8809], ["O", 0.8259, 0.8393, 0.8076], ["O", 0.1258, 0.034, 0.745], ["Si", 0.6886, 0.5072, 0.8644], ["Si", 0.9808, 0.5458, 0.9442], ["O", 0.7965, 0.9222, 0.9147], ["O", 0.3995, 0.0862, 0.8524], ["O", 0.2264, 0.3558, 0.6214], ["Si", 0.6846, 0.6172, 0.646], ["O", 0.6178, 0.1655, 0.8212], ["N", 0.7528, 0.7953, 0.6563], ["O", 0.2587, 0.9051, 0.8122], ["O", 0.8111, 0.4773, 0.944], ["Si", 0.7528, 0.8998, 0.7863], ["Si", 0.7989, 0.4665, 0.6404], ["Si", 0.6562, 0.8847, 0.6545], ["O", 0.8958, 0.2117, 0.6224], ["Si", 0.1133, 0.8861, 0.739], ["O", 0.7307, 0.5183, 0.6655], ["Si", 0.3794, 0.8765, 0.7603], ["Si", 0.2745, 0.4053, 0.8683], ["N", 0.3238, 0.7224, 0.7775], ["Ta", 0.0434, 0.1516, 0.7507], ["O", 0.0167, 0.4209, 0.9487], ["O", 0.3086, 0.3153, 0.8899], ["O", 0.1382, 0.853, 0.8871], ["O", 0.6012, 0.3487, 0.8534], ["N", 0.1923, 0.3468, 0.8372]]}, "definitions": "The barrier for holes is the channel's valence edge less the insulator's, and that for electrons is the insulator's conduction edge less the channel's. By our own rule, the glass's valence edge passes over one filled level for every 20 anions, which in oxides usually puts it 0.2 to 0.7 eV under the highest, and with nitrogen can put it further. Its conduction edge passes over up to as many empty levels that are spread over fewer than ten atoms.", "run_times": ["r²SCAN and HSE06 on the channel's crystal (4 atoms): 11 s on 16 vCPUs (Intel Xeon).", "melt, quench and vibrations of the glass with PET-MAD, 6 runs (120 atoms): 2,368 to 2,620 s each on 4 vCPUs (AMD EPYC).", "r²SCAN relaxation of the glass in the DFT code, 6 runs (120 atoms): 159 to 442 s each on 16 vCPUs (AMD EPYC, Intel Xeon).", "levels of the glass in the DFT code, once with HSE06 and twice with dielectric-dependent PBE0, 6 runs (120 atoms): 275 to 693 s each on 16 vCPUs (AMD EPYC, Intel Xeon).", "melt and quench of the insulator on the channel with PET-MAD, 10 runs (296 atoms): 1,007 to 1,860 s each on 16 vCPUs (AMD EPYC, Intel Xeon).", "r²SCAN relaxation of the stack in the DFT code, 10 runs (386 atoms): 314 to 884 s each on 16 vCPUs (AMD EPYC, Intel Xeon)."]}